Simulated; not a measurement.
{"formula": "WFe2Pt9", "space_group": "P4/mmm", "property": "Bader charges", "method": {"name": "r²SCAN, with Bader's analysis of the density", "program": "our DFT code", "known_error": "In our tests on over 100 crystals, our DFT code's and VASP's mean charges of an element differed by 0.01 e in the median, and by about 0.3 e at most, in perchlorates, where our DFT code's match a calculation with all the electrons."}, "notes": ["A Bader charge is not an oxidation state: in a salt it's usually smaller, and in an alloy it also counts how the atoms share the space.", "Our own script averages the atoms' charges, and gives any maximum of the density on a bond between two like atoms of a non-metal or metalloid to those atoms.", "Electrons between the atoms, as in an electride, count as an atom's unless the density has a maximum there.", "The values leave out spin–orbit coupling.", "The remaining notes are on the crystal's structure and ground state.", "r²SCAN puts the magnetic metals Cr, Fe and Co too low in energy beside many of their compounds, so one that has been made can seem unstable, most of all where that element is among its competing phases.", "r²SCAN can give a metal moments that are too large, or that the real one lacks, and can choose the wrong order."], "values": {"mean_charges_e": {"W": 1.44, "Fe": 1.01, "Pt": -0.38}, "mean_basin_volumes_Å3": {"W": 12.3, "Fe": 9.8, "Pt": 16.3}}, "structure": {"cell": {"a": 3.908, "c": 11.707}, "sites": [["W", "1a", 0, 0, 0], ["Fe", "2g", 0, 0, 0.3415], ["Pt", "1c", 0.5, 0.5, 0], ["Pt", "2e", 0, 0.5, 0.5], ["Pt", "2h", 0.5, 0.5, 0.333], ["Pt", "4i", 0, 0.5, 0.1648]], "relaxed_in": "r²SCAN", "starting_structure": "a calculated one from the Alexandria database"}, "ground_state": {"method": "r²SCAN", "program": "our DFT code", "energy_above_hull_meV_per_atom": 25, "magnetic_order": "antiferromagnetic"}, "run_times": {"this_property": ["Our DFT code, r²SCAN single point with Bader charges (24 atoms, 320 k-points, spin-polarised): 2.0 min on 16 vCPUs (Intel Xeon)."]}}